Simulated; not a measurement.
{"formula": "Hf6WBi2", "space_group": "P-62m", "property": "optical response and colour of a metal", "method": {"name": "r²SCAN", "program": "dft", "known_error": "In our tests on 21 metals, its reflectance near 633 nm missed the measured one by 4 percentage points in the median, but by 19 to 28 in copper, TiN and AuAl₂, and in an earlier test by 38 in VN."}, "notes": ["The spectrum is that of independent particles, without local fields or spin–orbit coupling. The free electrons' damping isn't calculated, but taken as 0.1 eV. The transitions between bands are smeared by 0.1 eV, and their lifetimes, which would smooth peaks and dips, are left out.", "A reflectance is a flat surface's at normal incidence, and the colour is that of its mirror reflection in daylight. They and ε are means over polarisations. The film is free-standing and has that mean ε, and the sunlight is AM1.5G. The sphere is far smaller than the wavelength, and a value for a range is a mean over photon energy.", "The lowest plasmon is taken as the first energy at which ε₁ rises through zero with an ε₂ under 2, or under 5 if that zero is sharp. The strongest peak of energy loss can lie far higher. Over 8 eV ε₁ often grazes zero, so the plasmon can be many eV wide, and another zero could have counted. Its energy hasn't been tested against measurement."], "values": {"unscreened_plasma_energy_of_free_electrons_eV": 2.28, "least_unscreened_plasma_energy_over_polarisations_eV": 1.85, "polarisation_of_plasmon_and_onset": "along c", "lowest_plasmon_eV": 17.73, "interband_onset_eV": null, "reflectance_percent": {"450 nm": 51, "550 nm": 50, "633 nm": 54, "650 nm": 55}, "permittivity_at_633_nm": {"ε1": 2.4, "ε2": 21}, "interband_ε2": {"0.5 eV": 59, "0.75 eV": 40, "1 eV": 44, "1.25 eV": 31, "1.5 eV": 23, "2 eV": 20, "3 eV": 16, "5 eV": 13}, "colour_CIELAB": {"L*": 77, "a*": 1, "b*": 1, "C*": 2}, "sunlight_absorbed_by_an_opaque_piece_percent": 45, "daylight_through_a_10_nm_film_percent": 22, "width_of_hyperbolic_range_eV": 0.0, "absorption_of_a_small_sphere_in_water_um2_per_um3": {"400 to 700 nm": 12, "700 to 1350 nm": 4.5}, "mean_interband_ε2_from_800_to_2500_nm": 38}, "structure": {"cell": {"a": 7.923, "c": 3.703}, "sites": [["Hf", "3f", 0.3804, 0, 0], ["Hf", "3g", 0.7517, 0, 0.5], ["W", "1a", 0, 0, 0], ["Bi", "2d", "1/3", "2/3", 0.5]], "relaxed_in": "r²SCAN", "starting_structure": "a calculated one from the Open Quantum Materials Database"}, "ground_state": {"method": "r²SCAN", "program": "dft", "energy_above_hull_meV_per_atom": 64, "magnetic_order": "none"}, "notes_on_the_results": {"notes": ["The free electrons' plasma energy is 2.28 eV (1.8 across c and 3.0 along c). The plasmon is given for light polarised along c, where the crystal conducts best. That polarisation's ε₁ first rises through zero at 0.59 eV, but with an ε₂ of 37 that is too damped to count as a plasmon. The lowest zero that is sharp, or has little loss, is the plasmon at 17.73 eV.", "For light polarised along c, the ε₂ of the transitions between bands is already over 1 at 0.3 eV, the lowest energy that is looked at, so no onset is given. A clear window, in which it stays under 1 just above the plasmon, is looked for only where the plasmon lies under 5 eV.", "At 633 nm, by axis, ε is 5.7 + 22i across c and −4.3 + 20i along c. Depending on the polarisation, it reflects 52% across c and 58% along c, a contrast of 6 points.", "The absorption of a small sphere of it in water has no strong, clear peak between 0.5 and 5 eV, but rises to 41 μm² per μm³ by 5 eV. The sphere's plasmon needs ε₁ near −3.5 and a small ε₂.", "From 3.55 eV to 4.24 eV, ε₁ is negative for one polarisation and positive for another, and that is the widest of several such stretches. But to count as hyperbolic it has to be larger in size than ε₂ in both, and no such range is 0.05 eV wide. Within that stretch it comes nearest at 4.10 eV, where ε is 1.1 + 15i across c and −0.95 + 13i along c."]}, "run_times": {"this_property": ["r²SCAN single point with independent-particle optics (9 atoms, 432 k-points, 193 bands, k·p interpolation between the k-points): 5.0 min on 4 vCPUs (Intel Xeon)."]}}